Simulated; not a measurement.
{"formula": "Sr2Pd6Ge", "space_group": "C2/m", "property": "relaxed structure and formation energy", "method": {"name": "r²SCAN", "program": "dft", "known_error": "On alloys and other crystals with few anions or none in our tests, it missed measured formation enthalpies by 0.05 eV per atom and volumes by 1.5% on average. Its competing phases and elements may have used one too. Put on one zero, their energies agreed within 0.13 meV per atom in nine of ten, but about one magnetic run in fifty ended in another state."}, "notes": ["A learned potential took the relaxation's first steps, and DFT finished it. No distortion of lower symmetry was looked for, except any that an order of spins or orbitals brings, so the crystal may be unstable against one.", "The hull is built from a list of measured and predicted phases of these elements, in the same method. Most of those were relaxed by a learned potential and then loosely by DFT, which in a few left the potential's cell as it was.", "In our tests the cohesive energies of 22 transition metals missed by 0.4 eV per atom on average, and a compound carries its elements' errors in proportion.", "The states at the Fermi level are averaged over about 0.1 eV.", "A label such as Pd1 counts that element's sites, in the structure's order.", "The formation energy is relative to fcc Sr (ferromagnetic in r²SCAN, unlike the real metal; the moments lower that metal by about 8 meV per Sr atom), fcc Pd (ferromagnetic in r²SCAN, unlike the real metal; the moments lower that metal by about 10 meV per Pd atom) and diamond Ge."], "structure": {"cell": {"a": 10.046, "b": 5.778, "c": 6.14, "beta": 105.5}, "sites": [["Sr", "4i", 0.3617, 0, 0.1692], ["Pd", "4i", 0.1155, 0, 0.6893], ["Pd", "8j", 0.1385, 0.2543, 0.3127], ["Ge", "2a", 0, 0, 0]], "relaxed_in": "r²SCAN", "before_relaxation": {"source": "a calculated one from the Alexandria database", "space_group": "C2/m", "cell": {"a": 10.171, "b": 5.851, "c": 6.161, "beta": 105.76}, "sites": [["Sr", "4i", 0.3613, 0, 0.1702], ["Pd", "4i", 0.116, 0, 0.6901], ["Pd", "8j", 0.1381, 0.2558, 0.3117], ["Ge", "2a", 0, 0, 0]]}}, "values": {"formation_energy_eV_per_atom": -0.61, "energy_above_hull_meV_per_atom": 24, "cohesive_energy_eV_per_atom": 4.17, "band_gap_eV": 0.0, "states_at_fermi_level_per_eV_per_atom": 0.25, "unenhanced_sommerfeld_coefficient_mJ_per_K2_per_mol_of_atoms": 0.59, "density_g_per_cm3": 8.57, "volume_Å3_per_atom": 19.08, "magnetic_order": "none", "dimensions_of_bonding": 3, "is_polar": false, "nearest_neighbours_Å": {"Pd–Ge": 2.48, "Sr–Pd": 3.0}, "neighbours": {"Sr": "11 Pd at 3.00 to 3.48 Å and 3 Ge (2 at 3.48 and 1 at 3.50 Å)", "Pd1": "1 Ge at 2.48 Å, 7 Pd at 2.80 to 2.94 Å and 3 Sr (2 at 3.01 and 1 at 3.30 Å)", "Pd2": "1 Ge at 2.52 Å, 6 Pd at 2.75 to 2.94 Å and 4 Sr at 3.00 to 3.48 Å", "Ge": "6 Pd (2 at 2.48 and 4 at 2.52 Å)"}, "shortest_distances_of_other_pairs_Å": {"Sr–Sr": 3.89}, "lowest_mixture_of_other_formulas": [{"formula": "SrPd2", "space_group": "Fd-3m", "share_of_atoms": 0.458, "formation_energy_eV_per_atom": -0.661, "structure_is_from": "the Materials Project"}, {"formula": "Sr3Pd20Ge6", "space_group": "Fm-3m", "share_of_atoms": 0.403, "formation_energy_eV_per_atom": -0.57, "structure_is_by_analogy": true}, {"formula": "SrPd3Ge", "space_group": "I4_1md", "share_of_atoms": 0.139, "formation_energy_eV_per_atom": -0.696, "structure_is_by_analogy": true}], "energy_above_that_mixture_meV_per_atom": 19}, "notes_on_the_results": {"notes": ["The crystal lies 24 meV per atom above another structure of this formula, one built by analogy with a form of Ac₂Pd₆Ge, in space group Fm-3m. That structure has a formation energy of −0.634 eV per atom and 19.1 Å³ per atom, and is listed with 9 atoms in its primitive cell. On its own mesh of k-points, that structure's gap is zero in r²SCAN.", "The relaxed crystal is itself among the listed phases, one from Alexandria.", "No lower state came from starting with parallel spins.", "Its electrons could fill whole bands, but these overlap the next by at least 1.07 eV."]}, "run_times": {"relaxation_and_ground_state": ["The learned potential PET-MAD, first guess at the structure, which DFT may not use (9 atoms): 9 s on 4 vCPUs (Intel Xeon).", "r²SCAN single point, 4 runs (9 atoms): from 13 s (180 k-points, light settings) to 24 s (180 k-points, spin-polarised, light settings) on 4 vCPUs (AMD EPYC), summing to 74 s.", "r²SCAN single point (9 atoms, 540 k-points): 13 s on 16 vCPUs (AMD EPYC).", "r²SCAN relaxation (9 atoms, 245 k-points, 6 steps): 15 s on 16 vCPUs (AMD EPYC).", "r²SCAN single point with band energies (9 atoms, 288 k-points, bands at 375 k-points): 21 s on 16 vCPUs (AMD EPYC).", "Together these used 19 vCPU-minutes."]}}